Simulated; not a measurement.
{"material": "V₃Si on GaN(000-1)", "family": "contacts to nitride semiconductors", "design": {"semiconductor": "GaN", "face": "(000-1)", "contact": "V3Si"}, "name": "V₃Si on GaN(000-1)", "semiconductor": "GaN", "semiconductor_face": "(000-1)", "contact": "V3Si", "contact_structure": "A15", "contact_space_group": "Pm-3n", "spin": "none, so any magnetic order is left out", "terminating_element": null, "segregated_element": null, "method": "Periodic cells of alternating semiconductor and contact, each with two interfaces and its own orientation of the contact, which takes the strain. The learned potential PET-MAD chose each cell's endings and arrangement. Our DFT code then relaxed all but the semiconductor's middle in r²SCAN (PAW, 480 eV). A barrier joins r²SCAN's Fermi level to the bulk's HSE06 band edges through the electrostatic potential in that middle, with spin–orbit coupling in the valence edge. It is the named face's, and the interface energy is the mean of that face's and the opposite one's. The interface energy is against the bulk semiconductor and the strained contact, whose strain energy is the learned potential's, at the chemical potentials given, which are in the middle of any range that is left free, and against the pure element for any added atoms. That with no reservoir has each cell at the potentials that favour it least, of those that the two crystals allow. A relaxation has settled once its forces are under 0.12 eV/Å and the next step promises under 0.03 eV, or once they are under 0.35 eV/Å and two steps have gained under 0.03 eV.", "check_against_measurements": {"summary": "This method failed its comparison with measurements on such contacts. Against published electron barriers of 13 contacts on GaN and AlN, it was 1.16 eV off (root mean square), though studies of n-type and p-type layers differ by more than that among themselves. Within one study, the difference between two contacts was 1.00 eV off, which is worse than the 0.42 eV of predicting none. AlGaN₂, BN, most compounds and interface energies are unchecked. That comparison came before the search was made to favour stoichiometric faces, and a rerun of most of its cases was still worse than predicting none. The calculated gaps of GaN and AlN are 3.15 and 5.61 eV, against a measured 3.43 (Liu et al., MRS Proceedings) and 6.02 (Physical Review B 82, 075208, 2010). So these values are this method's, and aren't known to be a real contact's.", "properties": {}}, "notes": ["with one cell, the barrier is that of the arrangement found, and another search could give a different one", "on this polar face the barrier is rough, as the potential's slope in the semiconductor's middle is followed in a straight line to the face", "every interface is clean and at 0 K; the search lets the outer 3 to 4 Å of each crystal mix, which for a reactive metal can take up most or all of the contact, as that may be only 11 Å thick", "the search is short and can miss the lowest arrangement, and the barriers have no image lowering or band bending", "the k-mesh is shifted to leave out the zone's centre, so states at a band's very edge aren't sampled; a negative barrier means that the Fermi level lies in the band, and its size is rough", "VASP supplied the band edges' small steps from the k-mesh to the true extrema, and the spin–orbit shift", "in choosing the cells, any more or less N than a stoichiometric face has was priced at whichever end of the semiconductor's range of chemical potentials favours it least", "the search could add or remove outer atoms, so the element that meets the contact needn't be the one that usually ends this face"], "caution": "Some of these results are doubtful; see the notes after them.", "electron_barrier_eV": 0.71, "hole_barrier_eV": 2.44, "hse06_band_gap_eV": 3.15, "interface_energy_J_per_m2": 0.78, "interface_energy_with_no_reservoir_J_per_m2": 1.3, "values_are": "means over the cells", "cells_without_a_result": 0, "barrier_standard_error_eV": 0.27, "barrier_standard_error_is": "from the 0.27 eV by which such a contact's cells usually scatter", "chemical_potentials_against_the_elements_eV": {"Ga": -0.65, "N": -0.65, "V": -0.34, "Si": -1.01}, "cells": [{"contact_face": "(111)", "contact_strains_percent": [-3.6, -3.6], "area_angstrom2": 35.2, "formula": "Ga32N35Si9V28", "electron_barrier_eV": 0.71, "hole_barrier_eV": 2.44, "interface_energy_J_per_m2": 0.78, "rough_electron_barrier_at_the_opposite_face_eV": 0.53, "k_mesh": [6, 6, 1], "largest_force_eV_per_angstrom": 0.092, "relaxation_settled": true, "thickest_mixed_layer_angstrom": 0.0, "contact_atoms": 37, "contact_atoms_over_3.6_angstrom_from_the_semiconductors": 23, "structure_from_the_learned_potential": {"lattice_angstrom": [[6.377, 0.0, 0.0], [3.188, 5.523, 0.0], [0.45, -2.224, 34.707]], "species": ["V", "V", "V", "Si", "V", "V", "V", "Si", "V", "V", "N", "N", "V", "V", "N", "Ga", "N", "N", "Ga", "Ga", "Ga", "N", "N", "Ga", "Ga", "Ga", "Ga", "N", "N", "N", "N", "Ga", "Ga", "Ga", "Ga", "N", "N", "N", "N", "Ga", "Ga", "Ga", "Ga", "N", "N", "N", "N", "Ga", "Ga", "Ga", "Ga", "N", "N", "N", "N", "Ga", "Ga", "Ga", "Ga", "N", "N", "N", "N", "Ga", "Ga", "Ga", "Ga", "N", "N", "N", "N", "Ga", "Ga", "Ga", "Ga", "N", "N", "N", "N", "Si", "V", "V", "V", "Si", "V", "V", "V", "Si", "V", "V", "V", "Si", "V", "V", "V", "Si", "V", "V", "V", "Si", "V", "V", "V", "Si"], "cartesian_positions_angstrom": [[3.516, 3.589, -13.673], [0.335, 0.863, -13.66], [5.934, 4.976, -13.625], [4.35, 1.321, -12.925], [1.994, 1.79, -12.286], [8.247, 4.524, -12.091], [6.003, 3.144, -12.033], [4.294, 4.983, -11.827], [5.913, 1.048, -10.89], [3.82, 2.848, -10.818], [6.857, 3.976, -10.297], [1.4, 0.771, -10.293], [3.262, 0.191, -10.807], [1.664, 2.672, -9.968], [4.456, 1.31, -9.795], [3.286, 3.71, -8.291], [6.351, 5.508, -7.448], [1.6, 2.72, -7.621], [4.751, 0.973, -7.964], [1.547, 0.816, -8.038], [6.368, 3.708, -8.101], [3.143, 5.491, -7.465], [4.813, 2.824, -7.41], [-0.014, -0.016, -5.49], [1.605, 2.755, -5.539], [3.182, -0.008, -5.468], [4.792, 2.788, -5.471], [4.778, 0.928, -4.896], [6.404, 3.678, -4.885], [1.582, 0.92, -4.904], [3.177, 3.673, -4.889], [4.783, 0.92, -2.917], [6.377, 3.682, -2.917], [1.594, 0.92, -2.917], [3.188, 3.682, -2.917], [0.0, 0.0, -2.277], [1.594, 2.761, -2.277], [3.188, 0.0, -2.277], [4.783, 2.761, -2.277], [0.0, 0.0, -0.32], [1.594, 2.761, -0.32], [3.188, 0.0, -0.32], [4.783, 2.761, -0.32], [4.783, 0.92, 0.32], [6.377, 3.682, 0.32], [1.594, 0.92, 0.32], [3.188, 3.682, 0.32], [4.783, 0.92, 2.277], [6.377, 3.682, 2.277], [1.594, 0.92, 2.277], [3.188, 3.682, 2.277], [0.0, 0.0, 2.917], [1.594, 2.761, 2.917], [3.188, 0.0, 2.917], [4.783, 2.761, 2.917], [0.002, 0.006, 4.861], [1.598, 2.762, 4.861], [3.187, 0.002, 4.861], [4.784, 2.764, 4.86], [4.78, 0.923, 5.51], [6.379, 3.682, 5.51], [1.595, 0.923, 5.522], [3.19, 3.687, 5.509], [3.191, 3.697, 7.445], [4.772, 0.922, 7.446], [6.385, 3.678, 7.446], [1.595, 0.925, 7.467], [4.782, 2.766, 8.098], [1.608, 2.773, 8.111], [6.363, 0.012, 8.11], [6.376, 5.51, 8.11], [4.784, 2.766, 10.021], [1.644, 2.805, 10.047], [6.32, 0.027, 10.046], [6.39, 5.466, 10.048], [1.595, 0.924, 10.586], [3.225, 3.729, 10.716], [4.731, 0.935, 10.717], [6.396, 3.633, 10.717], [1.597, 0.922, 12.348], [3.692, 3.845, 12.625], [6.264, 3.169, 12.626], [4.395, 1.286, 12.626], [7.971, 4.606, 13.696], [5.538, 5.043, 14.151], [2.433, 2.28, 14.148], [6.378, 0.969, 14.149], [4.784, 2.765, 14.781], [7.161, 3.227, 15.578], [3.996, 0.474, 15.578], [3.193, 4.592, 15.58], [1.595, 0.924, 16.206], [5.565, 4.13, 16.922], [3.213, 2.758, 16.92], [5.577, 1.408, 16.921], [7.972, 4.605, 17.636], [3.16, 0.925, 18.316], [4.004, 5.095, 18.318], [7.195, 2.276, 18.321], [4.786, 2.765, 19.016], [5.588, 0.454, 19.707], [6.398, 4.606, 19.725], [2.378, 3.24, 19.735], [1.592, 0.937, 20.439]]}, "structure_relaxed_in_r2scan": {"lattice_angstrom": [[6.377, 0.0, 0.0], [3.188, 5.523, 0.0], [0.171, -2.133, 34.829]], "species": ["V", "V", "V", "Si", "V", "V", "V", "Si", "V", "V", "N", "N", "V", "V", "N", "Ga", "N", "N", "Ga", "Ga", "Ga", "N", "N", "Ga", "Ga", "Ga", "Ga", "N", "N", "N", "N", "Ga", "Ga", "Ga", "Ga", "N", "N", "N", "N", "Ga", "Ga", "Ga", "Ga", "N", "N", "N", "N", "Ga", "Ga", "Ga", "Ga", "N", "N", "N", "N", "Ga", "Ga", "Ga", "Ga", "N", "N", "N", "N", "Ga", "Ga", "Ga", "Ga", "N", "N", "N", "N", "Ga", "Ga", "Ga", "Ga", "N", "N", "N", "N", "Si", "V", "V", "V", "Si", "V", "V", "V", "Si", "V", "V", "V", "Si", "V", "V", "V", "Si", "V", "V", "V", "Si", "V", "V", "V", "Si"], "cartesian_positions_angstrom": [[3.788, 3.434, -13.783], [0.604, 0.788, -13.786], [6.251, 4.885, -13.76], [4.621, 1.222, -12.998], [2.247, 1.685, -12.195], [8.572, 4.434, -12.27], [6.225, 3.028, -12.17], [4.571, 4.873, -12.095], [6.216, 0.881, -10.908], [4.124, 2.827, -10.83], [6.213, 3.735, -10.063], [1.608, 1.07, -10.111], [3.565, -0.079, -10.845], [1.609, 2.996, -10.206], [4.636, 1.176, -9.912], [3.207, 3.681, -8.256], [6.336, 5.527, -7.452], [1.537, 2.773, -7.535], [4.752, 0.943, -8.007], [1.573, 0.906, -8.122], [6.268, 3.693, -8.07], [3.172, 5.513, -7.487], [4.732, 2.774, -7.394], [-0.01, -0.002, -5.523], [1.575, 2.775, -5.542], [3.166, 0.008, -5.492], [4.758, 2.776, -5.472], [4.771, 0.92, -4.874], [6.367, 3.69, -4.87], [1.575, 0.936, -4.882], [3.158, 3.689, -4.869], [4.783, 0.92, -2.917], [6.377, 3.682, -2.917], [1.594, 0.92, -2.917], [3.188, 3.682, -2.917], [0.0, 0.0, -2.277], [1.594, 2.761, -2.277], [3.188, 0.0, -2.277], [4.783, 2.761, -2.277], [0.0, 0.0, -0.32], [1.594, 2.761, -0.32], [3.188, 0.0, -0.32], [4.783, 2.761, -0.32], [4.783, 0.92, 0.32], [6.377, 3.682, 0.32], [1.594, 0.92, 0.32], [3.188, 3.682, 0.32], [4.783, 0.92, 2.277], [6.377, 3.682, 2.277], [1.594, 0.92, 2.277], [3.188, 3.682, 2.277], [0.0, 0.0, 2.917], [1.594, 2.761, 2.917], [3.188, 0.0, 2.917], [4.783, 2.761, 2.917], [0.004, 0.004, 4.87], [1.601, 2.761, 4.87], [3.19, -0.0, 4.87], [4.787, 2.763, 4.868], [4.783, 0.922, 5.504], [6.383, 3.68, 5.505], [1.598, 0.922, 5.515], [3.195, 3.686, 5.504], [3.197, 3.69, 7.454], [4.773, 0.921, 7.455], [6.386, 3.672, 7.456], [1.596, 0.919, 7.473], [4.786, 2.762, 8.092], [1.612, 2.767, 8.096], [6.365, 0.008, 8.097], [6.378, 5.507, 8.1], [4.792, 2.765, 10.052], [1.655, 2.798, 10.052], [6.319, 0.025, 10.051], [6.388, 5.459, 10.057], [1.594, 0.919, 10.587], [3.231, 3.732, 10.709], [4.726, 0.93, 10.709], [6.414, 3.626, 10.707], [1.581, 0.923, 12.354], [3.67, 3.822, 12.651], [6.296, 3.186, 12.648], [4.42, 1.272, 12.647], [7.976, 4.614, 13.738], [5.558, 5.04, 14.149], [2.416, 2.299, 14.14], [6.373, 0.957, 14.173], [4.778, 2.755, 14.821], [7.17, 3.236, 15.618], [4.016, 0.467, 15.618], [3.229, 4.586, 15.584], [1.603, 0.921, 16.222], [5.573, 4.136, 16.901], [3.188, 2.752, 16.954], [5.58, 1.412, 16.932], [7.984, 4.607, 17.663], [3.164, 0.92, 18.305], [4.024, 5.079, 18.362], [7.207, 2.26, 18.331], [4.793, 2.763, 19.031], [5.608, 0.466, 19.74], [6.392, 4.618, 19.771], [2.369, 3.231, 19.747], [1.596, 0.914, 20.437]]}}], "notes_on_the_results": {"notes": ["in cell 1 the two interfaces together hold much more N than the semiconductor's formula gives, as the search could add and remove atoms; a real contact with less N to draw on could have another barrier", "the search could add or remove atoms at the chemical potentials given, as if from a reservoir, and the interface energy includes what that gained; had the two crystals been their only source, with pure elements left over, the same cells would give 1.30 J/m², or less if those elements reacted in turn"]}, "run_times": ["structure search with the learned potential PET-MAD (104 atoms): 423 s on 16 vCPUs (Intel Xeon).", "r²SCAN relaxation in our DFT code (104 atoms): 115 s on 16 vCPUs (Intel Xeon).", "r²SCAN single point in our DFT code (104 atoms): 926 s on 16 vCPUs (Intel Xeon)."]}